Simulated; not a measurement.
{"formula": "Al2Te3", "space_group": "Cc", "property": "piezoelectric response", "method": {"name": "r²SCAN+rVV10, from the Berry phases and stresses of strained cells, the Born charges and the vibrations at Γ, at 0 K, with the response to a field in r²SCAN", "program": "dft", "known_error": "In our tests of r²SCAN on three crystals like wurtzite, d₃₃ was 2 to 20% from the measured one, and a soft crystal's coefficients, or those whose electrons' and atoms' parts largely cancel, can be much further off."}, "notes": ["The coefficients are the independent ones of one domain, in Voigt's notation, with x along a and y in the plane of a and b. e is for a held strain, and d for a free crystal. Both change sign in the inverted crystal.", "The values leave out spin–orbit coupling.", "The remaining notes are on the crystal's structure and ground state.", "The gap in r²SCAN+rVV10 is typically 20 to 30% too narrow, by our tests.", "With spin–orbit coupling a gap in r²SCAN+rVV10 is usually too narrow, so it needn't be nearer the real one than the gap without."], "values": {"largest_longitudinal_e_C_per_m2": 0.18, "largest_longitudinal_d_pC_per_N": 3.3, "largest_shear_d_pC_per_N": 5.0, "size_of_hydrostatic_d_pC_per_N": 1.4, "largest_longitudinal_g_mV_m_per_N": 40.0, "largest_thickness_coupling_k2_percent": 0.6, "largest_shear_thickness_coupling_k2_percent": 0.5, "largest_clamped_film_e31f_C_per_m2": 0.11, "largest_harvesting_figure_GPa": 0.16, "e_C_per_m2": {"e11": -0.15, "e12": 0.08, "e13": 0.0, "e15": -0.07, "e24": 0.03, "e26": 0.05, "e31": -0.05, "e32": -0.04, "e33": -0.03, "e35": 0.0}, "d_pC_per_N": {"d11": -3.0, "d12": 2.3, "d13": 0.1, "d15": -1.7, "d24": 2.8, "d26": 3.0, "d31": -0.7, "d32": -0.4, "d33": -0.2, "d35": 0.3}, "elastic_constants_GPa": {"C11": 61.2, "C12": 18.2, "C13": 13.4, "C22": 52.9, "C23": 12.2, "C33": 74.9, "C44": 17.8, "C55": 17.1, "C66": 21.8, "C15": 7.0, "C25": -7.0, "C35": -1.6, "C46": -6.9}}, "structure": {"cell": {"a": 7.265, "b": 12.728, "c": 7.241, "beta": 108.63}, "sites": [["Al", "4a", 0, 0.0856, 0], ["Al", "4a", 0.0299, 0.2511, 0.5024], ["Te", "4a", 0.1306, 0.4175, 0.3615], ["Te", "4a", 0.1416, 0.2595, 0.89], ["Te", "4a", 0.1654, 0.0783, 0.3856]], "relaxed_in": "r²SCAN+rVV10", "starting_structure": "a calculated one from the Alexandria database"}, "ground_state": {"method": "r²SCAN+rVV10", "program": "dft", "energy_above_hull_meV_per_atom": 0, "magnetic_order": "none"}, "notes_on_the_results": {"notes": ["The longitudinal e is largest in size along (x, y, z) = (0.95, 0.00, 0.31), at −0.18 C/m². Of that, +0.42 comes from the electrons with the atoms held, and −0.60 from the atoms' shifts.", "A plate's most nearly longitudinal thickness vibration has a coupling k² of up to 0.6%, with the plate's normal along (x, y, z) = (0.96, 0.00, 0.30). Along it, the static permittivity with the cell held is 9.1, and the stiffness against stretching is 66 GPa. A shear thickness vibration's k² is up to 0.5%, with the normal along (x, y, z) = (0.88, 0.48, −0.04). Its motion is along (x, y, z) = (−0.38, 0.67, −0.63), with an e of 0.10 C/m² in size and a stiffness at zero field of 25.9 GPa. The static permittivity along that normal is 9.4.", "In a film that its substrate holds in the plane, the transverse coefficient e₃₁,f, which is the charge on its faces for a stretch in the plane, is up to 0.11 C/m² in size, with the film's normal along (x, y, z) = (0.43, 0.90, 0.11). With that normal, e₃₁,f is −0.11 C/m² for a stretch along (x, y, z) = (0.85, −0.44, 0.28), against −0.01 for one across that. Of the −0.11, +0.29 comes from the electrons with the atoms held, and −0.40 from the atoms' shifts. The harvesting figure e₃₁,f²/ε is up to 0.16 GPa, with the normal along (x, y, z) = (0.43, 0.90, 0.12), where the film's relative permittivity is 9.3.", "In size, the largest longitudinal d is 3.3 pC/N, along (x, y, z) = (0.98, 0.00, 0.21). The largest voltage coefficient g of a plate with electrodes on its faces, which is d over the free crystal's permittivity, both along its normal, is 40.0 mV m/N, along (x, y, z) = (0.97, 0.00, 0.22). The largest shear coefficient of any cut is 5.0 pC/N in size, with the field along (x, y, z) = (0.83, 0.52, 0.22), and the shear in a plane that contains the field. The hydrostatic coefficient, which is the polarisation that an equal pressure on all sides gives, is 1.4 pC/N in size."]}, "run_times": {"this_property": ["r²SCAN+rVV10 finite-difference Γ-point phonons with their ground state (10 atoms, 60 k-points): 3.0 min on 16 vCPUs (Intel Xeon).", "r²SCAN DFPT permittivity and Born charges with their ground state (10 atoms, 60 k-points, further k-points of its own for the field's response): 84 s on 16 vCPUs (Intel Xeon).", "r²SCAN+rVV10 single point with Berry-phase polarisation, 9 runs (10 atoms, 5×5×5 k-mesh): 11 to 46 s each on 16 vCPUs (Intel Xeon), summing to 3.3 min.", "Together these used 2.0 vCPU-hours."]}}